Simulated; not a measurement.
{"formula": "HfAgB", "space_group": "P-3m1", "property": "electric field gradients and quadrupole couplings", "method": {"name": "r²SCAN", "program": "dft", "known_error": "In our tests on 74 crystals, 83 quadrupole couplings of various elements lay typically 10% from the measured ones, and within 25% four times in five, though small ones can be far off."}, "notes": ["The gradients are for atoms at rest. Vzz is the tensor's principal value of largest size. A coupling is the size of eQVzz/h, for the isotope's tabulated quadrupole moment Q (Stone, IAEA, INDC(NDS)-0833, 2021).", "Spin–orbit coupling is left out, which can move the gradients at and beside Hf. In our tests it moved some heavy elements' by next to nothing, and Bi's in Bi₂Se₃ by over half."], "caution": "Some of these results are doubtful; see the notes after them.", "values": {"sites": {"Hf": {"Vzz_1e21_V_per_m2": 10.4, "asymmetry": 0.0, "isotope": "177Hf", "quadrupole_coupling_size_MHz": 847, "highest_NQR_line_MHz": 181}, "Ag": {"Vzz_1e21_V_per_m2": -1.28, "asymmetry": 0.0}, "B": {"Vzz_1e21_V_per_m2": -0.14, "asymmetry": 0.0, "Vzz_axis": "along c", "isotope": "11B", "quadrupole_coupling_size_MHz": 0.137, "highest_NQR_line_MHz": 0.068}}}, "structure": {"cell": {"a": 3.134, "c": 10.378}, "sites": [["Hf", "2c", 0, 0, 0.1634], ["Ag", "2d", "1/3", "2/3", 0.3907], ["B", "2d", "1/3", "2/3", 0.9989]], "relaxed_in": "r²SCAN", "starting_structure": "a calculated one from the Alexandria database"}, "ground_state": {"method": "r²SCAN", "program": "dft", "energy_above_hull_meV_per_atom": 85, "magnetic_order": "none"}, "notes_on_the_results": {"notes": ["By Löwdin's projections, B's p orbital along the axis of Vzz holds 0.96 electrons, and the two across it 0.84 each on average. These counts move charge from anions to cations, so they compare only between sites with like neighbours, and to about 0.03 electron. In our tests an imbalance of under 0.2 electron followed the gradient poorly.", "At Hf and Ag, a coarser mesh of k-points may change the gradient by up to a quarter, or by 0.04 × 10²¹ V/m² where it is small."]}, "run_times": {"this_property": ["r²SCAN single point with electric field gradients (6 atoms, 5,408 k-points): 25 s on 16 vCPUs (Intel Xeon).", "r²SCAN single point with electric field gradients (6 atoms, 2,178 k-points): 38 s on 4 vCPUs (Intel Xeon).", "r²SCAN single point (6 atoms, 1,215 k-points): 26 s on 4 vCPUs (Intel Xeon).", "Together these used 11 vCPU-minutes."]}}